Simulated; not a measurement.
{"formula": "Mn2NiGe2", "space_group": "Pmc2_1", "property": "orbital make-up of the electronic states", "method": {"name": "r²SCAN, with Löwdin's projections of the states", "program": "our DFT code", "known_error": "In our tests on 61 crystals, our DFT code and VASP agreed within 0.05 eV on a centre and 1 point on a share nine times in ten, but another choice of orbitals often changes a share by 10 to 60% of itself, and typically moves a centre by 0.1 eV, or by 0.3 for an early metal's d and 0.7 for a metal's p."}, "notes": ["Our DFT code projects the states on free atoms' orbitals, made orthogonal by Löwdin's method, and our own script averages over energy, so counts and shares are approximate.", "A shell's centre is the mean energy of the middle 80% of its filled states, over all its element's atoms, and its marks are the means around their 10% and 90% points. Its count includes its share of the bonds, so a formally empty shell has one too.", "Energies are from the Fermi level, and states are counted down to −12 eV, or −17 for Ge 4s and Ge 4p. A shell may have gaps between its marks, so its centre is a mean and needn't be a level. Weight in a distant band can pull a mark far out, and the centre too.", "Densities of states are of both spins, and are converged to about 5%, except beside narrow peaks and in dips. Those at the Fermi level are averaged over about 0.1 eV, so beside a steep edge they take in its tail.", "The rest of the states lies in shells that aren't named, such as most elements' outer s, or in no orbital, as between the atoms. Most metals' empty p shells aren't projected on, so their neighbours' counts and shares take in part of that weight.", "The remaining notes are on the crystal's structure and ground state.", "A non-collinear magnetic order, of which none was calculated, may be lower.", "r²SCAN can give a metal moments that are too large, or that the real one lacks, and can choose the wrong order.", "r²SCAN's large moments on Mn made several metals' volumes over 5% too large in our tests."], "values": {"filled_shells": {"Mn 3d": {"electrons_per_atom": 5.7, "centre_eV": -2.93, "lower_mark_eV": -4.8, "upper_mark_eV": -0.9}, "Ni 3d": {"electrons_per_atom": 8.9, "centre_eV": -1.83, "lower_mark_eV": -3.5, "upper_mark_eV": -0.8}, "Ge 4s": {"electrons_per_atom": 1.5, "centre_eV": -9.18, "lower_mark_eV": -11.0, "upper_mark_eV": -4.3}, "Ge 4p": {"electrons_per_atom": 3.1, "centre_eV": -3.64, "lower_mark_eV": -6.5, "upper_mark_eV": -1.0}}, "states_at_the_fermi_level_per_eV_per_atom": 0.51, "mean_states_per_eV_per_atom_in_ranges_from_the_fermi_level": {"−1.5 to 0 eV": 0.94, "−0.3 to 0 eV": 0.47, "0 to 0.3 eV": 0.44, "0 to 1.5 eV": 0.61}, "shares_at_the_fermi_level_percent": {"Mn 3d": 49, "Ni 3d": 25, "Ge 4p": 18, "Ge 4s": 2, "the rest": 5}, "states_at_the_fermi_level_per_eV_per_atom_of_its_element": {"Mn 3d": 0.62, "Ni 3d": 0.64, "Ge 4s": 0.03, "Ge 4p": 0.24}}, "structure": {"cell": {"a": 3.932, "b": 7.148, "c": 5.104}, "sites": [["Mn", "2a", 0, 0.0105, 0], ["Mn", "2a", 0, 0.3509, 0.2293], ["Ni", "2b", 0.5, 0.455, 0.5051], ["Ge", "2a", 0, 0.3093, 0.7348], ["Ge", "2b", 0.5, 0.1455, 0.262]], "relaxed_in": "r²SCAN", "starting_structure": "a calculated one from the Open Quantum Materials Database"}, "ground_state": {"method": "r²SCAN", "program": "our DFT code", "energy_above_hull_meV_per_atom": 144, "magnetic_order": "antiferromagnetic"}, "notes_on_the_results": {"notes": ["Within 1.5 eV of the Fermi level the density of states, per eV and atom and averaged over about 0.1 eV, is highest (2.00) at −1.45 eV. It stays above half of that from −2.73 to −1.07 eV, which reaches beyond those 1.5 eV. Within 1.5 eV of the Fermi level it is lowest (0.43) at +0.20 eV.", "The remaining notes are on the crystal's structure and ground state.", "The crystal's relaxation began in space group Pmma with 10 atoms in the primitive cell, and didn't keep that symmetry.", "Against the structure on which the magnetic orders were first compared, the lowest one's relaxation shifts atoms by up to 0.33 Å."]}, "run_times": {"this_property": ["Our DFT code, r²SCAN single point with density of states (10 atoms, 315 k-points, 1,989-point k-mesh for the density of states, spin-polarised): 2.8 min on 16 vCPUs (AMD EPYC)."]}}